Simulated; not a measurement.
{"formula": "Bi2Co2O7", "space_group": "Fd-3m", "property": "phonon spectrum", "method": {"name": "harmonic phonons by finite displacements in r²SCAN+U", "program": "Our DFT code for the forces and phonopy 4.13 for the interpolation, with our own scripts for the force constants and sums", "known_error": "In our tests of r²SCAN, 11 of 136 crystals with a measured structure had an imaginary mode, and in 7 crystals whose lowest mode was at 20i to 73i cm⁻¹, VASP's lay within 9 cm⁻¹ of it."}, "notes": ["The force constants are from frozen waves at 3 distinct wavevectors, on a superlattice that is at least 14 Å across.", "The electrons are smeared by 0.15 eV, which weakens any anomaly that comes from the Fermi surface.", "The zone's boundary is listed only where a wave doubles the cell.", "r²SCAN can invent an imaginary mode in a magnetic metal: in our test it gave a stable ferromagnet (hcp Co) a large one, in two programs.", "The k-points can move a metal's low modes far: in our tests a denser mesh raised one by half in one metal, and made a large imaginary one real in another.", "The spectrum is that of this magnetic state, and weak moments that the real metal lacks could hide an instability.", "The dispersion's lines are in the reciprocal axes of the conventional cell, and run from Γ up to the wave that doubles the primitive cell. A point with * is interpolated, which is least sure for the lowest branches, and can make a real mode imaginary.", "A negative frequency is an imaginary one.", "The vibrations are calculated without spin–orbit coupling, which can shift them with such heavy atoms.", "The remaining notes are on the crystal's structure and ground state.", "r²SCAN+U can choose the wrong magnetic order, or give one to a crystal that really has none."], "caution": "Some of these results are doubtful; see the notes after them.", "values": {"has_imaginary_modes": true, "most_imaginary_frequency_cm-1": -56, "most_imaginary_at": "L", "highest_frequency_cm-1": 640, "optical_frequencies_at_gamma_cm-1": [-55, -55, -55, 84, 84, 90, 90, 90, 110, 110, 110, 247, 247, 247, 248, 262, 262, 266, 266, 266, 272, 272, 272, 300, 319, 319, 319, 351, 351, 351, 352, 352, 352, 393, 393, 397, 397, 397, 449, 449, 449, 459, 460, 460, 464, 464, 464, 490, 490, 490, 511, 550, 550, 550, 553, 553, 553, 577, 577, 577, 634, 634, 634], "frequencies_at_zone_boundary_cm-1": {"L": [-56, 9, 9, 53, 53, 76, 76, 101, 107, 107, 137, 137, 146, 180, 185, 185, 216, 223, 243, 243, 252, 253, 253, 281, 281, 284, 289, 296, 340, 340, 345, 345, 351, 361, 361, 396, 399, 399, 401, 401, 408, 409, 423, 423, 452, 455, 455, 468, 470, 470, 495, 499, 499, 509, 538, 538, 551, 566, 566, 572, 580, 580, 580, 624, 634, 634], "X": [-40, -40, 48, 48, 68, 68, 91, 91, 101, 101, 145, 145, 171, 171, 194, 194, 224, 224, 224, 224, 248, 248, 250, 250, 288, 288, 312, 312, 316, 316, 340, 340, 370, 370, 378, 378, 396, 396, 410, 410, 424, 424, 426, 426, 436, 436, 445, 445, 484, 484, 486, 486, 511, 511, 538, 538, 563, 563, 565, 565, 585, 585, 595, 595, 640, 640]}, "dispersion_cm-1": {"(ζ, 0, 0)": {"ζ = 0": [-55, -55, -55, 0, 0, 0, 84, 84, 90, 90, 90, 110, 110, 110, 247, 247, 247, 248, 262, 262, 266, 266, 266, 272, 272, 272, 300, 319, 319, 319, 351, 351, 351, 352, 352, 352, 393, 393, 397, 397, 397, 449, 449, 449, 459, 460, 460, 464, 464, 464, 490, 490, 490, 511, 550, 550, 550, 553, 553, 553, 577, 577, 577, 634, 634, 634], "ζ = 1/2*": [-47, -47, -35, 45, 45, 75, 82, 93, 103, 103, 115, 115, 135, 145, 205, 205, 236, 245, 245, 249, 255, 261, 267, 267, 274, 288, 292, 312, 327, 327, 340, 348, 360, 360, 366, 366, 369, 402, 404, 404, 413, 415, 445, 445, 450, 453, 453, 459, 464, 488, 488, 492, 497, 507, 542, 542, 556, 561, 561, 563, 573, 582, 582, 623, 636, 636], "ζ = 1": [-40, -40, 48, 48, 68, 68, 91, 91, 101, 101, 145, 145, 171, 171, 194, 194, 224, 224, 224, 224, 248, 248, 250, 250, 288, 288, 312, 312, 316, 316, 340, 340, 370, 370, 378, 378, 396, 396, 410, 410, 424, 424, 426, 426, 436, 436, 445, 445, 484, 484, 486, 486, 511, 511, 538, 538, 563, 563, 565, 565, 585, 585, 595, 595, 640, 640]}, "(ζ, ζ, 0)": {"ζ = 0": [-55, -55, -55, 0, 0, 0, 84, 84, 90, 90, 90, 110, 110, 110, 247, 247, 247, 248, 262, 262, 266, 266, 266, 272, 272, 272, 300, 319, 319, 319, 351, 351, 351, 352, 352, 352, 393, 393, 397, 397, 397, 449, 449, 449, 459, 460, 460, 464, 464, 464, 490, 490, 490, 511, 550, 550, 550, 553, 553, 553, 577, 577, 577, 634, 634, 634], "ζ = 1/2*": [-48, -35, 31, 47, 48, 70, 86, 98, 102, 107, 136, 137, 146, 169, 193, 194, 208, 225, 226, 255, 257, 261, 264, 275, 280, 286, 296, 298, 320, 325, 342, 346, 362, 366, 378, 383, 389, 394, 400, 404, 407, 418, 423, 434, 441, 449, 461, 467, 470, 483, 493, 497, 500, 503, 538, 540, 554, 563, 569, 569, 579, 580, 581, 620, 635, 638], "ζ = 1": [-40, -40, 48, 48, 68, 68, 91, 91, 101, 101, 145, 145, 171, 171, 194, 194, 224, 224, 224, 224, 248, 248, 250, 250, 288, 288, 312, 312, 316, 316, 340, 340, 370, 370, 378, 378, 396, 396, 410, 410, 424, 424, 426, 426, 436, 436, 445, 445, 484, 484, 486, 486, 511, 511, 538, 538, 563, 563, 565, 565, 585, 585, 595, 595, 640, 640]}, "(ζ, ζ, ζ)": {"ζ = 0": [-55, -55, -55, 0, 0, 0, 84, 84, 90, 90, 90, 110, 110, 110, 247, 247, 247, 248, 262, 262, 266, 266, 266, 272, 272, 272, 300, 319, 319, 319, 351, 351, 351, 352, 352, 352, 393, 393, 397, 397, 397, 449, 449, 449, 459, 460, 460, 464, 464, 464, 490, 490, 490, 511, 550, 550, 550, 553, 553, 553, 577, 577, 577, 634, 634, 634], "ζ = 1/4*": [-55, -40, -40, 40, 40, 75, 83, 83, 103, 103, 112, 112, 123, 135, 220, 220, 228, 239, 251, 251, 263, 263, 263, 275, 275, 287, 292, 304, 328, 328, 351, 351, 351, 357, 357, 368, 383, 383, 397, 412, 412, 430, 430, 440, 450, 459, 459, 469, 469, 476, 489, 494, 494, 508, 543, 543, 552, 560, 561, 561, 579, 579, 579, 630, 634, 634], "ζ = 1/2": [-56, 9, 9, 53, 53, 76, 76, 101, 107, 107, 137, 137, 146, 180, 185, 185, 216, 223, 243, 243, 252, 253, 253, 281, 281, 284, 289, 296, 340, 340, 345, 345, 351, 361, 361, 396, 399, 399, 401, 401, 408, 409, 423, 423, 452, 455, 455, 468, 470, 470, 495, 499, 499, 509, 538, 538, 551, 566, 566, 572, 580, 580, 580, 624, 634, 634]}}, "density_of_states": {"bin_width_cm-1": 40, "percent_of_modes": [1, 4, 6, 4, 4, 5, 9, 6, 6, 9, 9, 8, 8, 5, 9, 5], "percent_imaginary": 3.4}, "mean_frequency_cm-1": null, "zero_point_energy_meV_per_atom": null, "vibrational_entropy_J_per_K_mol_atoms": null, "isochoric_heat_capacity_J_per_K_mol_atoms": null}, "structure": {"origin_choice": 2, "cell": {"a": 9.952}, "sites": [["Bi", "16c", 0, 0, 0], ["Co", "16d", 0.5, 0.5, 0.5], ["O", "8a", 0.125, 0.125, 0.125], ["O", "48f", 0.4239, 0.125, 0.125]], "relaxed_in": "r²SCAN+U (U = 2.3 eV on Co)", "starting_structure": "a guess, made by putting other elements into another crystal's structure, and relaxing or resizing it with learned potentials"}, "ground_state": {"method": "r²SCAN+U", "program": "our DFT code", "energy_above_hull_meV_per_atom": 154, "magnetic_order": "ferromagnetic"}, "notes_on_the_results": {"notes": ["The imaginary modes weren't calculated again with more k-points, although too few can make one where the bands are steep.", "There are imaginary modes at 3 of the 3 wavevectors that were calculated. The lowest calculated mode is 56i cm⁻¹ at L. It has 100% of its kinetic energy on Bi, and moves the atoms mostly across the wavevector. Bi moves furthest. So the crystal, as calculated, would distort at 0 K, unless zero-point motion prevents it. Heat can make such a structure stable, which harmonic phonons can't show.", "The sums over the modes don't count as values, since they need every mode to be real. With every imaginary mode, which is 3.4% of all, taken as a real one of the same size, the sums over the zone give a mean frequency of 342 cm⁻¹, a zero-point energy of 63.6 meV per atom, and at 298 K an entropy of 21.0 and a heat capacity of 19.4 J/(K·mol of atoms). The lowest gap in the spectrum runs from 512 to 537 cm⁻¹.", "It's calculated as a metal, without LO–TO splitting, so if the real crystal has a gap, the top of each band of modes may be too low.", "The forces are those of its calculated ferromagnetic order at 0 K.", "The remaining notes are on the crystal's structure and ground state.", "The crystal comes out as a metal with its U, which suits insulators: a U favours moments, and an order of charges or orbitals that would open a gap can be missed."]}, "run_times": {"this_property": ["Our DFT code, r²SCAN+U single point (22 atoms, 6×6×6 k-mesh, spin-polarised): 29 s on 4 vCPUs (AMD EPYC).", "Our DFT code, r²SCAN+U single point, 19 runs (spin-polarised): from 69 s (22 atoms, 6×6×6 k-mesh) to 6.5 min (44 atoms, 108 k-points) on 16 vCPUs, summing to 72 min.", "phonopy, phonon spectrum and thermal properties from given force constants (22 atoms): 3 s on 4 vCPUs (AMD EPYC).", "phonopy, phonon density of states from given force constants (22 atoms): 2 s on 4 vCPUs (AMD EPYC).", "phonopy, phonon dispersion from given force constants (22 atoms): 1 s on 4 vCPUs (AMD EPYC).", "Together these used 19 vCPU-hours."]}}